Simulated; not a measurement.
{"formula": "Cs4Na2BiSb", "space_group": "P-6m2", "property": "refractive index and optical absorption", "method": {"name": "r²SCAN with spin–orbit coupling, by independent particles, with the shift that would give HSE06's gap without the coupling, and without excitons, local fields or phonons", "program": "dft", "known_error": "In our tests it missed 15 measured gaps of compounds of Tl, Pb or Bi by 0.4 eV on average, mostly too low, and eight refractive indices were 4% too high."}, "notes": ["Each transition is smeared by 0.1 eV, which limits how well an onset is placed.", "The remaining notes are on the crystal's structure and ground state.", "The ground state's two gaps alone don't show whether spin–orbit coupling has inverted the bands.", "Without spin–orbit coupling, the gap in r²SCAN+rVV10 of a compound of Pb, Bi or Po can be far wider than the real one, as it is in PbTe and Bi₂Te₃.", "With spin–orbit coupling a gap in r²SCAN+rVV10 is usually too narrow, unless the bands are inverted, so it needn't be nearer the real one than the gap without."], "caution": "Some of these results are doubtful; see the notes after them.", "structure": {"cell": {"a": 5.81, "c": 12.424}, "sites": [["Cs", "2g", 0, 0, 0.3378], ["Cs", "2h", "1/3", "2/3", 0.1665], ["Na", "1e", "2/3", "1/3", 0], ["Na", "1f", "2/3", "1/3", 0.5], ["Bi", "1a", 0, 0, 0], ["Sb", "1d", "1/3", "2/3", 0.5]], "relaxed_in": "r²SCAN+rVV10", "starting_structure": "a calculated one from the Open Quantum Materials Database"}, "values": {"refractive_index_at_long_wavelengths": 2.78, "electronic_permittivity": 7.75, "refractive_index_at_589_nm": 2.63, "birefringence_at_long_wavelengths": 0.172, "birefringence_at_589_nm": 0.001, "abbe_number": null, "onset_of_direct_absorption_at_1_per_μm_eV": 0.87, "onset_above_band_gap_eV": 0.43, "onset_of_direct_absorption_at_10_per_μm_eV": 1.48, "direct_absorption_at_589_nm_per_μm": 28, "efficiency_of_an_ideal_solar_cell_0.5_μm_thick_by_direct_absorption_percent": 9.7}, "ground_state": {"method": "r²SCAN+rVV10", "program": "dft", "energy_above_hull_meV_per_atom": 1, "magnetic_order": "none"}, "notes_on_the_results": {"notes": ["Every transition is moved up by 0.10 eV, which without the coupling would make the least direct gap 0.80 eV, as in HSE06. The coupling narrows r²SCAN's least direct gap by 0.36 eV, to 0.34 eV, which the shift makes 0.44 eV. It narrows r²SCAN's band gap by 0.36 eV, and the same change turns the 0.80 eV in HSE06 into 0.44 eV.", "Direct absorption that is under 1 per μm, but can still matter in a thick piece, begins at the least direct gap of 0.44 eV. The absorption at 589 nm is rough: near that height above the edge, a sum on this k-mesh without the coupling is up to 40% off the converged absorption. The absorption that is given below without the coupling is the converged one.", "Some polarisation reaches 1 per μm at 0.82 eV, and at 0.94 eV all of them do, a spread of 0.12 eV. By axis, it is first reached at 0.82 eV across c and 0.94 eV along c.", "Up to 7 eV, the mean ε₂, smoothed by 0.1 eV, has peaks of 6.9 at 2.0 eV and 7.8 at 3.2 eV.", "Light of 589 nm lies above the direct gap, so the index there is the real part of a complex one, which we haven't tested and which can change fast with the wavelength. The mean index doesn't rise from 656 nm to 486, where it is 2.90 and 2.62, so it has no Abbe number.", "Sunlight (AM1.5G) offers 66.8 mA/cm² above the band gap of 0.44 eV, of which a film 500 nm thick on a mirror, with no reflection at its front, absorbs 56.8. With only the radiative loss of a perfect absorber with that gap, a film's efficiency would be 9.7%.", "Without the coupling, by the same functional and shift, absorption would reach 1 per μm at 1.11 eV, which is 0.31 eV above its band gap of 0.80 eV; the spread between polarisations would be 0.14 eV; at 589 nm the absorption would be 29 per μm and the index 3.07; a film's efficiency would be 21.5%.", "The coupling could be strong enough here to have inverted the bands, which this crystal's symmetry wouldn't show. If it has, this isn't an ordinary insulator's spectrum."]}, "run_times": {"this_property": ["r²SCAN single point, 2 runs (8 atoms): 12 s (32 k-points) and 19 s (147 k-points) on 4 vCPUs (Intel Xeon).", "r²SCAN single point with band energies, 2 runs (8 atoms, 81 k-points): 9 s (bands at 3 k-points) and 24 s (bands at 56 k-points) on 4 vCPUs (Intel Xeon).", "HSE06 single point with band energies (8 atoms, 75 k-points, bands at 5 k-points): 61 s on 16 vCPUs (Intel Xeon).", "r²SCAN+SOC single point with band energies (8 atoms, 75 k-points, with a search for the band edges over many further k-points): 16 s on 16 vCPUs (Intel Xeon).", "r²SCAN+SOC ground state and band symmetries (8 atoms, 72 k-points): 58 s on 16 vCPUs (Intel Xeon).", "r²SCAN+SOC single point with independent-particle optics (8 atoms, 108 k-points, 6,912-point k-mesh for the optics, 204 bands): 14 min on 16 vCPUs (Intel Xeon).", "r²SCAN single point with independent-particle optics (8 atoms, 108 k-points, 6,912-point k-mesh for the optics, 102 bands): 83 s on 16 vCPUs (Intel Xeon).", "r²SCAN single point with independent-particle optics (8 atoms, 108 k-points, 102 bands, k·p interpolation between the k-points): 88 s on 4 vCPUs (Intel Xeon).", "Together these used 4.8 vCPU-hours."]}}